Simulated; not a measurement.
{"series": "Ions by the loss of OMe from Si(OH)₃₋ₙ(OMe)ₙ, in the gas", "what_changes": "the number of OH ligands that OMe replaces, n", "about": "These values are gathered from the members' own records, and the series may have further members that aren't given here. A pair of members is compared in the methods that have both. The methods disagree on it if two put it in opposite orders, each by more than any stated margin, and it's otherwise too close to tell if one is within that margin. Signs are counted likewise. A percentage is null where the mean size is within the margin. Agreement between methods doesn't show that they're right.", "quantities": [{"quantity": "the threshold at 0 K of dissociative attachment, with the electron on what is lost, in eV", "methods_and_checks": ["A threshold is the least energy that an electron has to bring for the parts at rest, with no barrier or resonance calculated, and a negative one means that the step gives out energy. Single points in PySCF, in a triple-zeta basis with diffuse functions (quadruple zeta for CCSD(T)), on ωB97X-D3(BJ) structures, with a shared spin–orbit shift and, unless the value is vertical, zero-point energy. A member may never have been made. Each ion has the lowest form that any start reached. Other isomers weren't searched for, and may lie lower. Thresholds of attachment aren't checked against measurements."], "members": [{"member": "e⁻ + Si(OH)2(OMe) → Si(OH)2 + OCH3⁻", "ωB97M-V": 1.16, "PBE0-D3(BJ)": 1.43, "r²SCAN-D4": 1.54, "B2GP-PLYP-D3(BJ)": 1.39, "CCSD(T)": 1.32}, {"member": "e⁻ + Si(OH)(OMe)2 → Si(OH)(OMe) + OCH3⁻", "ωB97M-V": 1.15, "PBE0-D3(BJ)": 1.41, "r²SCAN-D4": 1.52, "B2GP-PLYP-D3(BJ)": 1.36, "CCSD(T)": 1.31}, {"member": "e⁻ + Si(OMe)3 → Si(OMe)2 + OCH3⁻", "ωB97M-V": 1.14, "PBE0-D3(BJ)": 1.39, "r²SCAN-D4": 1.5, "B2GP-PLYP-D3(BJ)": 1.34, "CCSD(T)": 1.29}], "agreement": {"margin": 0.05, "all methods": {"on_each_member's_sign": {"agree": 3, "disagree": 0}, "on_each_pair's_order": {"agree": 0, "disagree": 0, "too_close_to_tell": 3}}, "PBE0-D3(BJ) against ωB97M-V": {"on_each_member's_sign": {"agree": 3, "disagree": 0}, "on_each_pair's_order": {"agree": 0, "disagree": 0, "too_close_to_tell": 3}, "mean_difference": 0.26, "mean_absolute_difference_as_percent_of_the_mean_size": 22.6, "mean_absolute_difference_in_changes_between_members_as_percent_of_their_mean_size": null}, "r²SCAN-D4 against ωB97M-V": {"on_each_member's_sign": {"agree": 3, "disagree": 0}, "on_each_pair's_order": {"agree": 0, "disagree": 0, "too_close_to_tell": 3}, "mean_difference": 0.37, "mean_absolute_difference_as_percent_of_the_mean_size": 32.2, "mean_absolute_difference_in_changes_between_members_as_percent_of_their_mean_size": null}, "B2GP-PLYP-D3(BJ) against ωB97M-V": {"on_each_member's_sign": {"agree": 3, "disagree": 0}, "on_each_pair's_order": {"agree": 0, "disagree": 0, "too_close_to_tell": 3}, "mean_difference": 0.213, "mean_absolute_difference_as_percent_of_the_mean_size": 18.6, "mean_absolute_difference_in_changes_between_members_as_percent_of_their_mean_size": null}, "CCSD(T) against ωB97M-V": {"on_each_member's_sign": {"agree": 3, "disagree": 0}, "on_each_pair's_order": {"agree": 0, "disagree": 0, "too_close_to_tell": 3}, "mean_difference": 0.157, "mean_absolute_difference_as_percent_of_the_mean_size": 13.6, "mean_absolute_difference_in_changes_between_members_as_percent_of_their_mean_size": null}}}, {"quantity": "the threshold at 0 K of dissociative ionisation, in eV", "methods_and_checks": ["A threshold is the least energy that an electron has to bring for the parts at rest, with no barrier or resonance calculated, and a negative one means that the step gives out energy. Single points in PySCF, in a triple-zeta basis with diffuse functions (quadruple zeta for CCSD(T)), on ωB97X-D3(BJ) structures, with a shared spin–orbit shift and, unless the value is vertical, zero-point energy. A member may never have been made. Each ion has the lowest form that any start reached. Other isomers weren't searched for, and may lie lower. The check that follows covers only the members that are marked as within it. On 16 measured thresholds of dissociative ionisation (of halomethanes, three hydrides and three carbonyls), ωB97M-V is off by a mean of 0.25 eV (2.1%), which passes the limit of 3% that was set beforehand, as do its trends."], "members": [{"member": "e⁻ + Si(OH)2(OMe) → Si(OH)2⁺ + OCH3 + 2 e⁻", "ωB97M-V": 11.74, "PBE0-D3(BJ)": 11.75, "r²SCAN-D4": 11.72, "B2GP-PLYP-D3(BJ)": 11.88, "CCSD(T)": 12.0}, {"member": "e⁻ + Si(OMe)3 → Si(OMe)2⁺ + OCH3 + 2 e⁻", "ωB97M-V": 11.2, "PBE0-D3(BJ)": 11.18, "r²SCAN-D4": 11.16, "B2GP-PLYP-D3(BJ)": 11.27, "CCSD(T)": 11.43}], "agreement": {"margin": 0.05, "all methods": {"on_each_member's_sign": {"agree": 2, "disagree": 0}, "on_each_pair's_order": {"agree": 1, "disagree": 0}}, "PBE0-D3(BJ) against ωB97M-V": {"on_each_member's_sign": {"agree": 2, "disagree": 0}, "on_each_pair's_order": {"agree": 1, "disagree": 0}, "mean_difference": -0.005, "mean_absolute_difference_as_percent_of_the_mean_size": 0.1, "mean_absolute_difference_in_changes_between_members_as_percent_of_their_mean_size": 5.6}, "r²SCAN-D4 against ωB97M-V": {"on_each_member's_sign": {"agree": 2, "disagree": 0}, "on_each_pair's_order": {"agree": 1, "disagree": 0}, "mean_difference": -0.03, "mean_absolute_difference_as_percent_of_the_mean_size": 0.3, "mean_absolute_difference_in_changes_between_members_as_percent_of_their_mean_size": 3.7}, "B2GP-PLYP-D3(BJ) against ωB97M-V": {"on_each_member's_sign": {"agree": 2, "disagree": 0}, "on_each_pair's_order": {"agree": 1, "disagree": 0}, "mean_difference": 0.105, "mean_absolute_difference_as_percent_of_the_mean_size": 0.9, "mean_absolute_difference_in_changes_between_members_as_percent_of_their_mean_size": 13.0}, "CCSD(T) against ωB97M-V": {"on_each_member's_sign": {"agree": 2, "disagree": 0}, "on_each_pair's_order": {"agree": 1, "disagree": 0}, "mean_difference": 0.245, "mean_absolute_difference_as_percent_of_the_mean_size": 2.1, "mean_absolute_difference_in_changes_between_members_as_percent_of_their_mean_size": 5.6}}}]}